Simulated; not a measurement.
{"formula": "Y2ZnSe", "space_group": "R-3m", "property": "electric field gradients and quadrupole couplings", "method": {"name": "r²SCAN", "program": "dft", "known_error": "In our tests on 74 crystals, 83 quadrupole couplings of various elements lay typically 10% from the measured ones, and within 25% four times in five, though small ones can be far off."}, "notes": ["The gradients are for atoms at rest. Vzz is the tensor's principal value of largest size. A coupling is the size of eQVzz/h, for the isotope's tabulated quadrupole moment Q (Stone, IAEA, INDC(NDS)-0833, 2021)."], "caution": "Some of these results are doubtful; see the notes after them.", "structure": {"cell": {"a": 3.944, "c": 21.923}, "sites": [["Y", "6c", 0, 0, 0.248], ["Zn", "3a", 0, 0, 0], ["Se", "3b", 0, 0, 0.5]], "relaxed_in": "r²SCAN", "starting_structure": "a calculated one from the Alexandria database"}, "values": {"sites": {"Y": {"Vzz_1e21_V_per_m2": 0.75, "asymmetry": 0.0}, "Zn": {"Vzz_1e21_V_per_m2": -7.82, "asymmetry": 0.0, "Vzz_axis": "along c", "isotope": "67Zn", "quadrupole_coupling_size_MHz": 23.1, "highest_NQR_line_MHz": 6.92}, "Se": {"Vzz_1e21_V_per_m2": 0.41, "asymmetry": 0.0}}}, "ground_state": {"method": "r²SCAN", "program": "dft", "energy_above_hull_meV_per_atom": 58, "magnetic_order": "none"}, "notes_on_the_results": {"notes": ["At Y and Se, a coarser mesh of k-points may change the gradient by up to a quarter, or by 0.04 × 10²¹ V/m² where it is small.", "The remaining notes are on the crystal's structure and ground state.", "The crystal lies 58 meV per atom above another structure of this formula, one from Alexandria in space group Cmcm."]}, "run_times": {"this_property": ["r²SCAN single point with electric field gradients, 2 runs (4 atoms): 10 s (4,624 k-points) and 20 s (10,976 k-points) on 16 vCPUs (AMD EPYC)."]}}